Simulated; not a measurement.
{"formula": "MnFe2Zn", "space_group": "P4/mmm", "property": "plasma frequency and Fermi velocity", "method": {"name": "r²SCAN", "program": "The DFT code and BoltzTraP2 26.3.1", "known_error": "In our tests on 28 metals, its plasma frequencies missed the measured ones by 13% in the median and were mostly too high, most of all in the magnets Fe and FeSn, at 1.7 and 2.6 times the measured."}, "notes": ["BoltzTraP2 interpolated the bands from 355 irreducible k-points. The sums over the Fermi surface are at 300 K, without spin–orbit coupling. The plasma frequency is Drude's, unscreened. All electrons are taken to have one mean free path λ, which isn't calculated. Correlations that make electrons heavier are left out.", "These are the figures of the magnetic order that is given, and can change much with that order.", "The remaining notes are on the crystal's structure and ground state.", "r²SCAN puts the magnetic metals Cr, Fe and Co too low in energy beside many of their compounds, so one that has been made can seem unstable, most of all where that element is among its competing phases.", "r²SCAN can give a metal moments that are too large, or that the real one lacks, and can choose the wrong order."], "structure": {"cell": {"a": 2.547, "c": 7.971}, "sites": [["Mn", "1a", 0, 0, 0], ["Fe", "2h", 0.5, 0.5, 0.2545], ["Zn", "1b", 0, 0, 0.5]], "relaxed_in": "r²SCAN", "starting_structure": "a calculated one from the Alexandria database"}, "values": {"plasma_frequency_eV": 5.94, "rms_fermi_velocity_1e5_m_per_s": 5.32, "resistivity_times_mean_free_path_1e-16_ohm_m2": 9.28, "lowest_plasma_frequency_eV": 5.65, "highest_plasma_frequency_eV": 6.07, "resistivity_times_mean_free_path_along_best_axis_1e-16_ohm_m2": 8.39, "resistivity_times_mean_free_path_along_worst_axis_1e-16_ohm_m2": 11.8, "spin_polarisation_of_current_percent": 57}, "ground_state": {"method": "r²SCAN", "program": "dft", "energy_above_hull_meV_per_atom": 129, "magnetic_order": "ferromagnetic"}, "notes_on_the_results": {"notes": ["The plasma frequency is 6.07 eV in the ab plane and 5.65 along c, with a root mean square of 5.94.", "The resistivity times λ is 8.39 × 10⁻¹⁶ Ω m² in the ab plane and 11.8 along c, with a harmonic mean of 9.28.", "The mean plasma frequency is 5.25 eV for the majority spin and 2.76 eV for the minority spin, which add in squares. In these sums the two spins have 0.16 and 0.45 states per eV and atom, with root-mean-square velocities of 9.18 and 2.88 × 10⁵ m/s. With one relaxation time, the current's spin polarisation is 57%, in favour of the majority spin."]}, "run_times": {"this_property": ["r²SCAN single point with band energies (4 atoms, 3,888 k-points, bands at 140 k-points, spin-polarised): 31 s on 4 vCPUs (AMD EPYC).", "r²SCAN single point with band energies, 2 runs (4 atoms, 3,888 k-points, spin-polarised): 12 s (bands at 355 k-points) and 14 s (bands at 320 k-points) on 16 vCPUs (AMD EPYC).", "BoltzTraP2, band interpolation and Boltzmann transport, 2 runs (4 atoms, 10 bands): 14 s (140 irreducible k-points) and 14 s (355 irreducible k-points) on 4 vCPUs (AMD EPYC).", "Together these used 11 vCPU-minutes."]}}